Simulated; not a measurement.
{"film": "amorphous In–Ga–Zn oxide (In:Ga:Zn = 1:1:4)", "defect": "one added H", "method": "Plane-wave PAW DFT in VASP 6.6.1, with the potentials In_d, Ga_d_GW, Zn, O and H, at 450 eV, in a periodic amorphous cell of about 72 metal atoms, made self-consistent at the one k-point (¼, ¼, ¼). Each run begins with a rough one in PBEsol, which in a charged cell gives a BRMIX warning, as it starts from neutral atoms. Every run is a single point at a structure that r²SCAN relaxed in our DFT code, in a cell that a learned potential had quenched. A defect's structure is a minimum from a search about one site. It needn't be the lowest there, nor its charge the stable one. The cell has one defect for about 100 O, and a uniform background cancels any charge. Its O are matched to the perfect film's by the least movement, which also names any vacant site, and a distance from the defect is from the nearest of that site and its H. The O K edge is the absorption of X-rays by one O's 1s electron, in the dipole approximation, as the mean of three polarisations. The cell is made self-consistent, without spin, with a whole 1s electron or half of one taken from that O and from the cell, in the meta-GGA r²SCAN or LAK. With that density held, the empty levels are found at four special k-points. A line's energy is its level, plus the cost in total energy of the whole hole in the same functional, plus one constant for each method, which puts crystalline ZnO's highest peak at 537.6 eV, the median of seven published spectra, which span 1.1 eV. Lines are Gaussians, 1 eV wide at half height, and there are no vibrations or excitations of a second electron. Everything is for 528 to 548 eV. The edge is where the cross-section first reaches 0.25 Mb, the mean energy is weighted by it, and a peak is a maximum that stands out by 3% of the highest. An initial-state shift is the depth of r²SCAN's 1s level with no hole, less the mean in the perfect cell. For that, the levels of the half of the atoms that lie furthest from the defect are aligned with the perfect cell's. The O is the hydroxyl's, or at a vacancy the one within 4 Å whose level the vacancy changes most, up or down. It's compared with the O at the same site of the perfect film. A film's spectrum would be the mean over all its O. The initial-state shifts aren't corrected for the charged defect's periodic images or background. In, Ga and Zn count as bonded to O within 2.65, 2.35 and 2.5 Å, and to H within 2.45, 2.2 and 2.25, and H to O within 1.3.", "film's_making": "The film is modelled by 6 cubic, periodic and stoichiometric cells of 156 atoms, with no surface and no hydrogen of their own. A learned potential cooled each from a melt, at 10 K/ps from 1,900 to 700 K, at no pressure. 2 more of this film's cells were dropped for beginning to crystallise. r²SCAN relaxed the cells to zero pressure, though a cube keeps a shear stress of about 1 GPa, and aged them: it put a vacancy (neutral, and +2) or a proton at each O, or a hydride beside each metal atom, relaxed, undid that and relaxed again, and kept any form that was over 0.04 eV lower with no O–O or metal–metal bond. A wider search can still find lower ones. A sputtered or ALD film isn't made so, and its structure may differ.", "known_errors": "At three sites in r²SCAN with a whole hole, a 3×3×3 mesh in place of the four k-points changed the cross-section by 1% on average, and moved the edge and peaks by at most 0.1 eV, though a faint peak can come or go. No larger cell was tried, and no second code has repeated a spectrum.", "lab_check": "Six measured peaks of crystalline β-Ga₂O₃, In₂O₃ and Mg(OH)₂ were compared with our nearest ones. On the scale that we had fixed beforehand, from the highest peaks of ZnO and MgO, r²SCAN's with a whole hole were 1.0 eV off on average, or 30% of the peaks' spacing, which misses our bar of 15%. That matched different peaks of MgO, so after seeing the spectra we set the scale here on ZnO alone. On it the miss is 0.5 eV (15%) with a whole hole in either functional, which is no fresh test. Half a hole does as well on the oxides, but gives no separate first peak in the hydroxide. The heights weren't checked, and we found no measured spectrum of a film like these or of a defect.", "series": "O K edges: added H atoms in amorphous In–Ga–Zn oxide (In:Ga:Zn = 1:1:4)", "cell": {"name": "cell 4, site 133", "atoms_with_no_defect": "In12 Ga12 Zn48 O84", "side_Å": 12.52, "film's_density_g/cm³": 5.7}, "charge": "+1", "hydrogen_is": "a hydroxyl", "atoms_within_4_Å_of_the_defect_or_described_below,_by_their_numbers_in_this_cell,_xyz_in_Å": "H 156: 0.00 0.00 0.00; O 99: 0.65 -0.57 -0.51; O 139: -1.03 0.83 0.97; Zn 62: 2.33 0.05 0.44; Zn 67: -1.29 1.92 -0.62; Zn 33: -0.44 -2.33 -0.70; O 143: 1.61 1.81 0.93; Zn 54: 0.97 -0.41 -2.47; Zn 63: -2.43 -0.45 1.32; O 133: -2.12 -2.06 0.37; In 1: -0.05 1.37 2.74; O 74: -0.71 -1.34 -2.81; O 94: -1.91 1.37 -2.45; In 8: 1.99 2.56 -1.15; In 3: 1.12 -2.19 2.42; O 77: 2.80 -1.42 1.47; O 137: 1.20 1.52 -2.98; O 106: 0.30 -3.43 0.96; O 141: 0.02 3.48 -0.87; O 151: 0.81 -0.45 3.49; O 150: 3.42 0.90 -1.08; O 81: 1.02 -3.36 -1.69", "O": "atom 99", "is": "a hydroxyl's O", "neighbours_(and_how_many_O_each_metal_has)": "Zn at 2.00 Å (4 O), Zn at 2.03 Å (4 O), Zn at 2.08 Å (6 O); H at 1.002 Å", "from_the_defect_Å": 1.0, "in_the_perfect_film": "Zn at 1.96 Å (4 O), Zn at 1.98 Å (4 O), Zn at 2.02 Å (4 O), Zn at 2.07 Å (5 O)", "moved_from_there_Å": 0.58, "initial-state_shift_in_r²SCAN_eV": 0.25, "of_which_the_change_from_the_perfect_film_eV": 0.55, "absorption_in_the_perfect_film": {"cross-section_in_Mb_at_every_0.5_eV_from_528_eV": {"r²SCAN, whole hole": "0.00 0.00 0.00 0.00 0.00 0.02 0.06 0.14 0.28 0.48 0.64 0.75 0.92 1.06 1.03 0.91 0.83 0.76 0.68 0.72 0.81 0.71 0.61 0.60 0.59 0.60 0.62 0.54 0.41 0.33 0.32 0.35 0.37 0.37 0.34 0.34 0.34 0.34 0.35 0.35 0.35", "r²SCAN, half a hole": "0.00 0.00 0.00 0.01 0.02 0.07 0.12 0.20 0.33 0.45 0.53 0.67 0.90 1.07 1.07 1.03 1.03 0.90 0.80 0.91 0.92 0.85 0.83 0.78 0.75 0.81 0.79 0.66 0.51 0.43 0.44 0.47 0.48 0.43 0.41 0.39 0.39 0.39 0.39 0.38 0.38", "LAK, whole hole": "0.00 0.00 0.00 0.00 0.01 0.02 0.08 0.16 0.31 0.52 0.67 0.77 0.92 1.02 0.97 0.86 0.79 0.72 0.66 0.71 0.78 0.68 0.58 0.58 0.57 0.58 0.59 0.49 0.38 0.31 0.31 0.35 0.37 0.36 0.33 0.33 0.34 0.34 0.34 0.34 0.35"}, "peaks_in_eV_(and_Mb)": {"r²SCAN, whole hole": "534.6 (1.07), 538.0 (0.81), 540.9 (0.62), 544.3 (0.38)", "r²SCAN, half a hole": "534.7 (1.09), 537.8 (0.94), 540.7 (0.82), 543.8 (0.48)", "LAK, whole hole": "534.5 (1.02), 537.9 (0.78), 544.2 (0.37)"}, "edge_eV": {"r²SCAN, whole hole": 531.93, "r²SCAN, half a hole": 531.71, "LAK, whole hole": 531.84}, "mean_energy_eV": {"r²SCAN, whole hole": 538.51, "r²SCAN, half a hole": 538.72, "LAK, whole hole": 538.45}}, "absorption_with_the_defect": {"cross-section_in_Mb_at_every_0.5_eV_from_528_eV": {"r²SCAN, whole hole": "0.00 0.00 0.00 0.00 0.00 0.00 0.00 0.01 0.03 0.07 0.13 0.24 0.36 0.45 0.54 0.64 0.76 0.82 0.84 0.91 1.00 1.26 1.64 1.67 1.38 1.09 0.79 0.57 0.49 0.46 0.45 0.40 0.32 0.30 0.34 0.37 0.38 0.37 0.34 0.32 0.31", "r²SCAN, half a hole": "0.00 0.00 0.00 0.00 0.00 0.00 0.01 0.03 0.06 0.10 0.16 0.24 0.31 0.39 0.46 0.55 0.63 0.67 0.73 0.77 0.80 0.97 1.18 1.24 1.33 1.40 1.41 1.31 1.12 0.99 0.82 0.60 0.46 0.44 0.47 0.48 0.48 0.44 0.39 0.38 0.37", "LAK, whole hole": "0.00 0.00 0.00 0.00 0.00 0.00 0.00 0.01 0.03 0.07 0.12 0.23 0.36 0.46 0.53 0.62 0.73 0.80 0.83 0.89 1.00 1.25 1.62 1.67 1.35 1.06 0.78 0.56 0.47 0.45 0.44 0.40 0.33 0.30 0.32 0.36 0.38 0.37 0.35 0.32 0.31"}, "peaks_in_eV_(and_Mb)": {"r²SCAN, whole hole": "539.2 (1.72), 545.9 (0.39)", "r²SCAN, half a hole": "540.8 (1.41), 545.6 (0.48)", "LAK, whole hole": "539.3 (1.71), 546.0 (0.38)"}, "edge_eV": {"r²SCAN, whole hole": 533.55, "r²SCAN, half a hole": 533.56, "LAK, whole hole": 533.57}, "mean_energy_eV": {"r²SCAN, whole hole": 539.68, "r²SCAN, half a hole": 540.38, "LAK, whole hole": 539.69}}, "change_from_the_perfect_film_eV": {"edge": {"r²SCAN, whole hole": 1.63, "r²SCAN, half a hole": 1.85, "LAK, whole hole": 1.74}, "mean energy": {"r²SCAN, whole hole": 1.17, "r²SCAN, half a hole": 1.65, "LAK, whole hole": 1.24}}, "run_times": ["r²SCAN ground state, with core levels and field gradients, in VASP, 2 runs (156 to 157 atoms): 489 to 666 s each on 16 vCPUs (AMD EPYC, Intel Xeon).", "r²SCAN single point with a core hole, and its absorption at that density, in VASP, 2 runs (156 to 157 atoms): 1,242 to 1,750 s each on 16 vCPUs (AMD EPYC, Intel Xeon).", "r²SCAN single point with half a core hole, and its absorption at that density, in VASP, 2 runs (156 to 157 atoms): 2,102 to 2,504 s each on 16 vCPUs (AMD EPYC).", "LAK single point with a core hole, and its absorption at that density, in VASP, 2 runs (156 to 157 atoms): 1,516 to 2,713 s each on 16 vCPUs (AMD EPYC).", "LAK ground state, with core levels and field gradients, in VASP, 2 runs (156 to 157 atoms): 518 to 726 s each on 16 vCPUs (AMD EPYC, Intel Xeon)."]}